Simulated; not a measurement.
{"reaction": "Mo(OMe)6 + NH3 → Mo(NH2)(OMe)5 + MeOH", "what": "Exchange of OMe in hexamethoxomolybdenum with NH3, in the gas", "ligands": {"OMe": "methoxo", "NH2": "amido"}, "about": "Each species is calculated as one uncharged molecule in vacuum, in its lowest form found, whatever its form in a real solid, liquid or vapour. Molecules are chosen to fill series, and some have never been made.", "series": ["Exchange of X in MoX6 with NH3, in the gas"], "method": {"program": "The DFT code, in Gaussian basis sets, with all electrons and scalar relativity (X2C).", "structures": "Shapes, conformers and spins were searched with the learned potential OrbMol-v2. The lowest few of each spin were then relaxed in PBE0-D3(BJ), which also gave the harmonic vibrations. That used x2c-TZVPPall on C and H, and the energies' basis on other atoms.", "energies": "Single points on those structures, each with a search for lower electronic states, in x2c-TZVPPall (quadruple zeta from K on) with added diffuse functions, and with no counterpoise correction. Open shells are unrestricted, and so is a singlet where that lowers it. Each species has the spin that is lowest in ωB97M-V, which is the main method. ωB97M(2) is a double hybrid.", "CCSD(T)": "On restricted Hartree–Fock orbitals, in x2c-TZVPPall, plus MP2's change on going to x2c-QZVPPall with added diffuse functions. Hf to Hg instead have cc-pwCVTZ-PP and cc-pwCVQZ-PP, with core potentials. The valence is correlated, with any shells just under it, and the rest is frozen. It isn't extrapolated to a complete basis.", "thermal_terms": "An ideal gas at 1 bar, of rigid rotors with PBE0-D3(BJ)'s unscaled harmonic vibrations. The entropy of modes under about 100 cm⁻¹ is damped by Grimme's formula. Only one conformer counts, so entropies and free energies of floppy molecules are rough. All the methods share these terms, and the spin–orbit shift.", "charges_and_bond_orders": "Intrinsic charges and spin populations come from the DFT code's own form of intrinsic atomic orbitals, and bond orders are Wiberg–Mayer indices in similar orbitals.", "spin_orbit_coupling": "Its shift is that of self-consistent two-component PBE0, in a triple-zeta basis with spin–orbit core potentials on heavy atoms. A light degenerate radical has its first-order lowering instead, and a free F, Cl or Br atom has its hydride's shift plus that lowering (an atom's from the DFT code's built-in PBE atom)."}, "check_against_measurements": "This reaction counts as unchecked, as the check had too few cases like it. On 30 measured exchange enthalpies (nearly all the mean, per ligand, of replacing all of a centre's halides, methyls or hydrides with HF or water), ωB97M-V is off by a mean of 5 kJ/mol (11%), and passes the marks that were set beforehand.", "check_of_the_search": "Of 139 random reactions that were searched again, with 2.5 times the effort and other random starts, 0 of 263 species and 2 of 32 saddles came out over 4 kJ/mol lower. The largest fall in a barrier was 41 kJ/mol (13%). The reaction enthalpies moved by a mean of 0.1 kJ/mol (0.04%). That leaves out 1 whose repeat hadn't ended.", "products_less_reactants": {"enthalpy_at_298_K_kJ_per_mol": {"ωB97M-V": 47.6, "PBE0-D3(BJ)": 43.5, "r²SCAN-D4": 52.5, "ωB97M(2)": 49.6, "CCSD(T)": 44.8}, "agreement": "The 5 values agree on its sign. They span 9 kJ/mol, or 19% of ωB97M-V's.", "its_parts_kJ_per_mol": {"ωB97M-V electronic energy": 47.0, "spin–orbit shift": 0.0, "PBE0-D3(BJ) zero-point energy": 3.9, "heating to 298 K": -3.3}, "PBE0-D3(BJ)_entropy_at_298_K_J_per_mol_K": 18, "ωB97M-V_Gibbs_energy_at_1_bar_kJ_per_mol": {"298 K": 42, "500 K": 37, "700 K": 32}, "D3(BJ)_dispersion's_part_of_PBE0's_value_kJ_per_mol": 3.9}, "barrier": {"path": "One step, in the reactant's spin, in which one molecule of the co-reactant binds to the centre, and passes a hydrogen to the leaving ligand's donor atom. No other mechanism was searched, and one may be faster. Any complex of the two reactants isn't calculated here. Where a Lewis acid meets a base such as NH3 or H2O, the barrier from their complex can be higher by 100 kJ/mol or more.", "search": "It's the lowest found in 48 tries with the learned potential OrbMol-v2, refined in PBE0-D3(BJ). It was followed downhill to both sides in PBE0-D3(BJ) too.", "check_against_measurements": "This kind of step is unchecked, as the check had no such case. A check on 9 measured activation energies (of β-hydride elimination from alkyls of B, Al and Ga, and of the decay of SiH4, Si2H6 and GeH4) missed its marks, as only 5 gave a saddle in PBE0. With ωB97M-V added for such saddles, 9 of the same cases give one, and ωB97M-V is off by a mean of 10 kJ/mol (6.3%), and most on Si2H6, whose saddle lies under its products. Its changes between like molecules are 83% off, and too few are clear for a verdict.", "from_the_separate_reactants_to_the_saddle_without_tunnelling": {"enthalpy_at_298_K_kJ_per_mol": {"ωB97M-V": 80.2, "PBE0-D3(BJ)": 78.7, "r²SCAN-D4": 74.3, "ωB97M(2)": 79.9, "CCSD(T)": 76.8}, "agreement": "The 5 values agree on its sign. They span 6 kJ/mol, or 7% of ωB97M-V's.", "its_parts_kJ_per_mol": {"ωB97M-V electronic energy": 84.9, "spin–orbit shift": 0.0, "PBE0-D3(BJ) zero-point energy": 3.6, "heating to 298 K": -8.2}, "PBE0-D3(BJ)_entropy_at_298_K_J_per_mol_K": -184, "ωB97M-V_Gibbs_energy_at_1_bar_kJ_per_mol": {"298 K": 135, "500 K": 170, "700 K": 203}, "D3(BJ)_dispersion's_part_of_PBE0's_value_kJ_per_mol": -16.9}, "saddle_in_PBE0-D3(BJ)": {"imaginary_wavenumber_cm⁻¹": 770, "breaking": [{"bond": "N–H", "length_Å": 1.297, "order": 0.41}, {"bond": "Mo–O", "length_Å": 2.308, "order": 0.34}], "forming": [{"bond": "O–H", "length_Å": 1.145, "order": 0.44}, {"bond": "Mo–N", "length_Å": 2.171, "order": 0.6}], "moving_hydrogen's_intrinsic_charge_e": 0.35, "centre's_intrinsic_charge_e": 1.87, "atoms_Å": "Mo 0.000 0.000 0.000; C -1.778 -1.101 -2.128; O -1.176 -1.217 -0.876; H -1.046 -0.848 -2.904; H -2.237 -2.063 -2.371; H -2.542 -0.320 -2.125; C 1.554 -2.013 -1.488; O 1.360 -0.666 -1.167; H 0.728 -2.400 -2.093; H 2.488 -2.113 -2.046; H 1.615 -2.621 -0.578; C -0.999 -2.372 1.512; O 0.041 -1.507 1.181; H -1.316 -2.958 0.645; H -0.650 -3.045 2.300; H -1.871 -1.820 1.882; C -1.388 2.512 -0.921; O -1.113 1.158 -1.045; H -2.379 2.707 -1.341; H -1.395 2.814 0.134; H -0.663 3.127 -1.468; C 2.817 -0.757 1.486; O 1.824 0.222 1.396; H 3.348 -0.891 0.537; H 2.367 -1.709 1.774; H 3.543 -0.472 2.255; C -0.500 0.948 2.807; O -0.761 0.972 1.437; H -0.237 -0.062 3.132; H 0.337 1.607 3.051; H -1.395 1.292 3.334; N 1.328 1.690 -0.304; H 1.961 1.078 0.648; H 0.910 2.593 -0.131; H 1.698 1.654 -1.244"}}, "rates": {"method": "Transition-state theory for this one path, with no tunnelling or recrossing, for a free precursor molecule in 100 Pa of the co-reactant. It's capped where the step or its reverse would outrun the collisions of hard spheres 5 Å across. Where the two bind by over about 90 kJ/mol, most of the precursor can be held as their complex, and reacts more slowly than this. It's the forward rate alone, in the high-pressure limit, so a small molecule at a reactor's pressure can be far slower, and a surface far faster. The rates aren't checked against measurements, and an error of 10 kJ/mol changes one 8-fold at 300 °C. The methods share their entropies, whose error can be tenfold too, and isn't in the spread.", "200 °C": {"log10_of_the_rate_per_s": {"ωB97M-V": -8.2, "PBE0-D3(BJ)": -8.1, "r²SCAN-D4": -7.6, "ωB97M(2)": -8.2, "CCSD(T)": -7.9}, "spread_across_methods_in_powers_of_ten": 0.7, "in_ωB97M-V": {"set_by": "the saddle", "ΔH_kJ_per_mol": 80, "log10_of_the_prefactor_of_exp(−ΔH/RT)_per_s": 0.6}}, "300 °C": {"log10_of_the_rate_per_s": {"ωB97M-V": -6.5, "PBE0-D3(BJ)": -6.4, "r²SCAN-D4": -6.0, "ωB97M(2)": -6.5, "CCSD(T)": -6.2}, "spread_across_methods_in_powers_of_ten": 0.5, "in_ωB97M-V": {"set_by": "the saddle", "ΔH_kJ_per_mol": 81, "log10_of_the_prefactor_of_exp(−ΔH/RT)_per_s": 0.8}}, "400 °C": {"log10_of_the_rate_per_s": {"ωB97M-V": -5.3, "PBE0-D3(BJ)": -5.2, "r²SCAN-D4": -4.8, "ωB97M(2)": -5.2, "CCSD(T)": -5.0}, "spread_across_methods_in_powers_of_ten": 0.5, "in_ωB97M-V": {"set_by": "the saddle", "ΔH_kJ_per_mol": 81, "log10_of_the_prefactor_of_exp(−ΔH/RT)_per_s": 1.0}}}, "species": [{"species": "Mo(OMe)6", "name": "hexamethoxomolybdenum", "formula": "C6H18MoO6", "spin": "singlet", "starts_relaxed": {"by the learned potential": 48, "by DFT, until clearly higher": 2}, "in_PBE0-D3(BJ)": {"bonds_to_the_centre": [{"ligand": "OMe", "count": 4, "distances_Å": {"Mo–O": 1.9}, "bond_order": 0.83, "relaxed_force_constant_N_per_m": 288, "ligand's_intrinsic_charge_e": -0.32}, {"ligand": "OMe", "count": 2, "distances_Å": {"Mo–O": 1.88}, "bond_order": 0.9, "relaxed_force_constant_N_per_m": 307, "ligand's_intrinsic_charge_e": -0.28}], "angles_degrees": {"O–Mo–O": [83, 85, 87, 88, 89, 102, 103, 166]}, "centre's_charge_e": {"intrinsic": 1.89, "Bader": 2.9}, "dipole_moment_D": 0.18, "highest_filled_level_eV": -7.44, "orbital_gap_eV": 5.15, "zero_point_energy_kJ_per_mol": 663.2, "entropy_at_298_K_J_per_mol_K": 598, "strongest_harmonic_infrared_bands_[cm⁻¹,km/mol]": [[582, 933], [1120, 355], [1135, 401], [1145, 289], [1179, 274]], "atoms_Å": "Mo 0.000 0.000 0.000; C -1.163 0.119 -2.737; O -1.202 -0.353 -1.429; H -0.167 -0.006 -3.177; H -1.895 -0.419 -3.344; H -1.401 1.189 -2.749; C 1.409 -1.866 -1.842; O 1.342 -0.642 -1.183; H 1.609 -2.664 -1.117; H 0.464 -2.101 -2.344; H 2.214 -1.842 -2.580; C -0.304 -2.119 2.120; O 0.119 -1.659 0.876; H -0.213 -3.208 2.142; H 0.317 -1.697 2.918; H -1.342 -1.827 2.300; C 0.180 3.002 0.194; O -0.141 1.817 -0.461; H 0.125 3.826 -0.521; H -0.525 3.194 1.009; H 1.187 2.940 0.616; C 2.609 -0.001 1.393; O 1.404 0.640 1.117; H 3.165 -0.169 0.463; H 2.444 -0.976 1.866; H 3.208 0.627 2.058; C -2.725 0.834 0.790; O -1.524 0.212 1.123; H -2.568 1.881 0.509; H -3.187 0.322 -0.062; H -3.404 0.787 1.646"}}, {"species": "NH3", "name": "ammonia", "formula": "H3N", "smiles": "N", "spin": "singlet"}, {"species": "Mo(NH2)(OMe)5", "name": "amidopentamethoxomolybdenum", "formula": "C5H17MoNO5", "spin": "singlet", "starts_relaxed": {"by the learned potential": 48, "by DFT, until clearly higher": 3}, "in_PBE0-D3(BJ)": {"bonds_to_the_centre": [{"ligand": "NH2", "count": 1, "distances_Å": {"Mo–N": 1.972}, "bond_order": 0.96, "relaxed_force_constant_N_per_m": 306, "ligand's_intrinsic_charge_e": -0.25}, {"ligand": "OMe", "count": 2, "distances_Å": {"Mo–O": 1.911}, "bond_order": 0.8, "relaxed_force_constant_N_per_m": 274, "ligand's_intrinsic_charge_e": -0.35}, {"ligand": "OMe", "count": 2, "distances_Å": {"Mo–O": 1.892}, "bond_order": 0.86, "relaxed_force_constant_N_per_m": 299, "ligand's_intrinsic_charge_e": -0.31}, {"ligand": "OMe", "count": 1, "distances_Å": {"Mo–O": 1.871}, "bond_order": 0.91, "relaxed_force_constant_N_per_m": 319, "ligand's_intrinsic_charge_e": -0.28}], "angles_degrees": {"N–Mo–O": [81, 82, 90, 102, 170], "O–Mo–O": [81, 86, 87, 88, 95, 102, 161, 165]}, "centre's_charge_e": {"intrinsic": 1.84, "Bader": 2.85}, "dipole_moment_D": 1.64, "highest_filled_level_eV": -7.17, "orbital_gap_eV": 5.06, "zero_point_energy_kJ_per_mol": 622.5, "entropy_at_298_K_J_per_mol_K": 570, "strongest_harmonic_infrared_bands_[cm⁻¹,km/mol]": [[580, 424], [611, 233], [1126, 267], [1177, 211], [3002, 241]], "atoms_Å": "Mo 0.000 0.000 0.000; N 0.731 1.822 0.196; H 0.342 2.508 0.825; H 1.233 2.277 -0.552; C 0.969 -2.188 1.783; O 1.220 -1.039 1.040; H 0.552 -2.969 1.136; H 1.900 -2.546 2.230; H 0.245 -1.996 2.584; C -0.269 0.775 2.881; O -0.819 0.429 1.651; H 0.727 0.339 3.006; H -0.183 1.864 2.974; H -0.926 0.420 3.680; C -1.924 -2.082 -1.193; O -0.841 -1.637 -0.451; H -1.582 -2.497 -2.148; H -2.614 -1.257 -1.394; H -2.448 -2.868 -0.642; C 2.635 -0.040 -1.407; O 1.245 -0.050 -1.395; H 2.983 -0.375 -2.387; H 3.019 -0.709 -0.630; H 3.027 0.967 -1.221; C -2.182 1.910 -0.660; O -1.544 0.697 -0.882; H -3.097 1.957 -1.257; H -1.534 2.753 -0.929; H -2.452 2.010 0.400"}}, {"species": "MeOH", "name": "methanol", "formula": "CH4O", "smiles": "CO", "spin": "singlet"}], "run_times": ["search over shapes, conformers and spins, with the learned potential OrbMol-v2, 4 runs (4 to 31 atoms): 11 to 436 s each on 4 vCPUs (AMD EPYC).", "PBE0-D3(BJ) relaxations and vibrations, in the DFT code, 2 runs (29 to 31 atoms): 705 to 826 s each on 16 vCPUs (AMD EPYC).", "single points in four functionals, with PBE0's charges and bond orders, in the DFT code, 3 runs (29 to 35 atoms): 202 to 277 s each on 16 vCPUs (AMD EPYC).", "PBE0-D3(BJ) relaxations and vibrations, in the DFT code, 2 runs (4 to 6 atoms): 7 to 16 s each on 4 vCPUs (AMD EPYC).", "single points in four functionals, with PBE0's charges and bond orders, in the DFT code, 2 runs (4 to 6 atoms): 15 to 20 s each on 4 vCPUs (AMD EPYC).", "PBE0 single points without and with spin–orbit coupling, in the DFT code, 2 runs (31 to 35 atoms): 34 to 35 s each on 16 vCPUs (AMD EPYC).", "CCSD(T) in a triple-zeta basis, and MP2 in a quadruple-zeta one, in the DFT code, 3 runs (29 to 35 atoms): 71 to 96 s each on one H200.", "PBE0 single points without and with spin–orbit coupling, in the DFT code, 2 runs (4 to 6 atoms): 3 to 7 s each on 4 vCPUs (AMD EPYC).", "CCSD(T) in a triple-zeta basis, and MP2 in a quadruple-zeta one, in the DFT code, 2 runs (4 to 6 atoms): 3 to 5 s each on 4 vCPUs (AMD EPYC).", "PBE0 single points without and with spin–orbit coupling, in the DFT code (29 atoms): 54 s on 8 vCPUs (AMD EPYC).", "search for the saddle point, with the learned potential OrbMol-v2 (35 atoms): 2,048 s on 4 vCPUs (AMD EPYC).", "PBE0-D3(BJ) saddle search and vibrations, in the DFT code (35 atoms): 1,367 s on 16 vCPUs (AMD EPYC)."]}